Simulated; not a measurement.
{"formula": "K3Tl3AgBr8", "space_group": "C2/m", "property": "magnetic ground state among collinear orders", "method": {"name": "r²SCAN+rVV10", "program": "dft", "known_error": "On insulators without a U in our tests, it told rightly whether a magnet has a net moment or is an antiferromagnet in 124 of 135, missed measured ordered moments by 0.4 μB on average, and gave an order to 9 of 22 that really have none. Its competing phases and elements may have used any of our builds. Put on one zero, their energies agreed within 0.13 meV per atom in nine of ten, but about one magnetic run in fifty ended in another state."}, "notes": ["The moments are spins alone, and a site's is that within a sphere whose radius is about 0.4 of its atom's shortest bond.", "A label such as Br2 counts that element's sites, in the structure's order.", "The values with spin–orbit coupling rest on a further run, with no atom moved and the spins started along c. All the others leave it out.", "Without a U, the gap in r²SCAN+rVV10 of a compound with moments on an open d shell can be several times too narrow."], "caution": "Some of these results are doubtful; see the notes after them.", "values": {"magnetic_order": "antiferromagnetic", "kind_of_order_is_decided_in_this_method": true, "net_moment_μB_per_formula_unit": 0.0, "site_moments_μB": {"Ag": [0.32, -0.32], "Br2": [0.13, -0.13], "Br3": [0.06, -0.06]}, "with_spin_orbit": {"sizes_of_spin_moments_μB": {"Ag": 0.31}}, "without_it_on_the_same_k_points": {"sizes_of_spin_moments_μB": {"Ag": 0.32}}, "list_of_orders": [{"order": "the ground state's order (spins opposed in all of the Ag–Ag pairs at 9.12 Å and all at 9.26 Å)", "energy_meV_per_magnetic_atom": -2.6}, {"order": "spins opposed in none of the Ag–Ag pairs at 9.12 Å and all at 9.26 Å", "energy_meV_per_magnetic_atom": -1.7}, {"order": "spins opposed in half of the Ag–Ag pairs at 9.12 Å and half at 9.26 Å", "energy_meV_per_magnetic_atom": -1.7}, {"order": "spins opposed in all of the Ag–Ag pairs at 9.12 Å and none at 9.26 Å", "energy_meV_per_magnetic_atom": -1.0}, {"order": "parallel spins", "energy_meV_per_magnetic_atom": 0}]}, "structure": {"cell": {"a": 15.801, "b": 9.124, "c": 9.301, "beta": 124.86}, "sites": [["K", "2a", 0, 0, 0], ["K", "4e", 0.25, 0.25, 0], ["Tl", "2d", 0, 0.5, 0.5], ["Tl", "4f", 0.25, 0.25, 0.5], ["Ag", "2b", 0, 0.5, 0], ["Br", "4i", 0.2472, 0, 0.242], ["Br", "4i", 0.2993, 0, 0.8022], ["Br", "8j", 0.0016, 0.2765, 0.7805]], "relaxed_in": "r²SCAN+rVV10", "starting_structure": "a calculated one from the Alexandria database"}, "ground_state": {"method": "r²SCAN+rVV10", "program": "dft", "energy_above_hull_meV_per_atom": 80}, "notes_on_the_results": {"notes": ["By their coarse meshes of k-points, the list's energies can be several meV off.", "Spins are opposed in 2/3 of the Ag–Ag pairs at 9.12 Å and in all at 9.26 Å. The spins form alternating (100) layers, 6.5 Å apart. With its spins parallel, the net moment is 1.00 μB per formula unit, which counts the spin outside the spheres too.", "This is the lowest state found from six collinear starts. The list's distances and energies, per Ag, are from rougher runs with fewer k-points, on the structure relaxed from parallel spins. With the two compared states relaxed and with the full k-points, this state lies 2.9 meV per Ag below parallel spins. The list leaves out the state without moments, which lies at +91.", "The ground state's band edges weren't searched for again with spin–orbit coupling, so its gap with that may be too wide."]}}